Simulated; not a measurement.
{"formula": "C14H10MnN6Ni", "space_group": "C2/m", "property": "altermagnetism and spin splitting", "method": {"name": "r²SCAN+rVV10", "program": "dft", "known_error": "Its classing of a given order agreed with a second analysis for all 137 antiferromagnets in our tests, so it is as sure as the calculated order and structure."}, "notes": ["In the calculated order, spins are opposed in all of the Mn–Mn pairs at 6.93 Å and in none at 7.24 Å. The real crystal's pattern can be another.", "The remaining notes are on the crystal's structure and ground state.", "Without a U, the gap in r²SCAN+rVV10 of a compound with moments on an open d shell can be several times too narrow.", "r²SCAN+rVV10 can choose the wrong magnetic order, or give one to a crystal that really has none."], "values": {"is_altermagnet": false, "largest_spin_moment_within_a_sphere_μB": 4.16}, "structure": {"cell": {"a": 15.488, "b": 7.238, "c": 6.935, "beta": 107.54}, "sites": [["Mn", "2a", 0, 0, 0], ["Ni", "2d", 0, 0.5, 0.5], ["C", "4i", 0.1553, 0, 0.7805], ["C", "4i", 0.2077, 0, 0.1279], ["C", "4i", 0.2427, 0, 0.7666], ["C", "4i", 0.2969, 0, 0.127], ["C", "4i", 0.3153, 0, 0.9433], ["C", "8j", 0.0277, 0.322, 0.341], ["N", "4i", 0.1379, 0, 0.9584], ["N", "8j", 0.0424, 0.21, 0.235], ["H", "4i", 0.097, 0, 0.6461], ["H", "4i", 0.1902, 0, 0.2679], ["H", "4i", 0.2539, 0, 0.6197], ["H", "4i", 0.3512, 0, 0.2694], ["H", "4i", 0.3844, 0, 0.9376]], "relaxed_in": "r²SCAN+rVV10", "starting_structure": "a measured one from the Crystallography Open Database"}, "ground_state": {"method": "r²SCAN+rVV10", "program": "dft", "energy_above_hull_meV_per_atom": 228, "magnetic_order": "antiferromagnetic"}, "notes_on_the_results": {"notes": ["It isn't an altermagnet, since a translation takes one spin's atoms to the other's, which makes the two spins' bands the same at every k-point. None of the orders that were searched is one.", "The remaining notes are on the crystal's structure and ground state.", "Its volume ends 7% smaller than in the measured structure from which it began. The calculation leaves out thermal and zero-point expansion."]}}